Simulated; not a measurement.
{"formula": "CsTb2Ag3Te5", "space_group": "Cmcm", "property": "effective masses", "method": {"name": "r²SCAN+rVV10 without spin–orbit coupling or phonons, as the bare bands' conductivity masses, averaged over each edge's carriers at 300 K", "program": "Our DFT code and BoltzTraP2 26.3.1", "known_error": "We have no test with 4f electrons in the core, and in our tests against HSE06 with spin–orbit coupling, r²SCAN's mean masses were 8% off for the electrons of 12 semiconductors and 13% off for the holes of nine, which were mostly too light."}, "notes": ["A carrier's mass is the harmonic mean over directions.", "The distance to the next band is the least at one k-point, among the states within 0.1 eV of the edge.", "Spin–orbit coupling on its heavy atoms can change the masses markedly.", "Real 4f levels, which are left out, can lie within the gap, and then take the place of a band edge.", "Coordinates of k are in the reciprocal axes of the conventional cell.", "The remaining notes are on the crystal's structure and ground state.", "Tb is calculated as trivalent, with its 4f electrons held in the core, so their moment and levels are left out. Its PAW file is pslibrary's, regenerated with an added f projector that was set by agreement with VASP.", "r²SCAN+rVV10 puts Cu's and Ag's filled d levels too high, so such a compound's gap is typically 0.6 to 1.1 eV too narrow, and can close.", "With spin–orbit coupling a gap in r²SCAN+rVV10 is usually too narrow, so it needn't be nearer the real one than the gap without.", "The ground state's values with spin–orbit coupling are our DFT code's without it, plus the changes that VASP finds in r²SCAN, since our DFT code can't add it with our PAW files that hold 4f electrons in the core."], "caution": "The crystal's structure or ground state is in some doubt; see the notes after the results.", "values": {"electron_mass_mₑ": 0.55, "electron_masses_by_direction_mₑ": {"along a": 0.24, "along c": 1.5, "along b": 1.9}, "electron_density_of_states_mass_mₑ": 0.75, "effective_density_of_conduction_states_at_300_K_per_cm3": 1.6e+19, "conduction_bottom_at": "zone-boundary point k = (0, 1, 0)", "distance_to_the_next_conduction_band_eV": 0.0, "hole_mass_mₑ": 0.38, "hole_masses_by_direction_mₑ": {"along a": 0.18, "along c": 0.6, "along b": 1.4}, "hole_density_of_states_mass_mₑ": 0.49, "effective_density_of_valence_states_at_300_K_per_cm3": 8.5e+18, "valence_top_at": "Γ", "distance_to_the_next_valence_band_eV": 0.08}, "structure": {"cell": {"a": 4.534, "b": 16.192, "c": 18.521}, "sites": [["Cs", "4c", 0, 0.0571, 0.25], ["Ag", "4c", 0, 0.3406, 0.25], ["Ag", "8f", 0, 0.4171, 0.5324], ["Tb", "8f", 0, 0.1921, 0.5941], ["Te", "4c", 0, 0.7436, 0.25], ["Te", "8f", 0, 0.1759, 0.0719], ["Te", "8f", 0, 0.4366, 0.1196]], "relaxed_in": "r²SCAN+rVV10", "starting_structure": "a measured one from the Crystallography Open Database"}, "ground_state": {"method": "r²SCAN+rVV10", "program": "our DFT code", "energy_above_hull_meV_per_atom": 0, "magnetic_order_without_4f_moments": "none"}, "notes_on_the_results": {"notes": ["The remaining notes are on the crystal's structure and ground state.", "The ground state's band edges weren't searched for again with spin–orbit coupling, so its gap with that may be too wide."]}, "run_times": {"this_property": ["Our DFT code, r²SCAN+rVV10 single point with band energies, 6 runs (22 atoms, 20 k-points): from 16 s (bands at 28 k-points) to 95 s (bands at 248 k-points) on 16 vCPUs (AMD EPYC), summing to 6.2 min.", "BoltzTraP2, band interpolation and Boltzmann transport (22 atoms, 9 bands, 643 irreducible k-points): 10 s on 4 vCPUs (AMD EPYC).", "Together these used 99 vCPU-minutes."]}}